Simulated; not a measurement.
{"formula": "Sc8Ni2Ag", "space_group": "C2/m", "property": "relaxed structure and formation energy", "method": {"name": "r²SCAN", "program": "dft", "known_error": "On alloys and other crystals with few anions or none in our tests, it missed measured formation enthalpies by 0.05 eV per atom and volumes by 1.5% on average. Its competing phases and elements may have used any of our builds. Put on one zero, their energies agreed within 0.13 meV per atom in nine of ten, but about one magnetic run in fifty ended in another state."}, "notes": ["A learned potential took the relaxation's first steps, and DFT finished it. No distortion of lower symmetry was looked for, except any that an order of spins or orbitals brings, so the crystal may be unstable against one.", "The hull is built from a list of measured and predicted phases of these elements, in the same method. Most of those were relaxed by a learned potential and then loosely by DFT, which in a few left the potential's cell as it was.", "In our tests the cohesive energies of 22 transition metals missed by 0.4 eV per atom on average, and a compound carries its elements' errors in proportion.", "The states at the Fermi level are averaged over about 0.1 eV.", "A label such as Sc1 counts that element's sites, in the structure's order.", "The formation energy is relative to hcp Sc (ferromagnetic in r²SCAN, unlike the real metal; the moments lower that metal by about 40 meV per Sc atom), ferromagnetic fcc Ni and fcc Ag.", "Our list of phases has no other structure of this formula, so none was compared.", "r²SCAN can give a metal moments that are too large, or that the real one lacks, and can choose the wrong order."], "structure": {"cell": {"a": 16.362, "b": 3.323, "c": 8.684, "beta": 101.3}, "sites": [["Sc", "4i", 0.1597, 0, 0.5083], ["Sc", "4i", 0.1776, 0, 0.8842], ["Sc", "4i", 0.366, 0, 0.821], ["Sc", "4i", 0.4719, 0, 0.3134], ["Ni", "4i", 0.2563, 0, 0.276], ["Ag", "2a", 0, 0, 0]], "relaxed_in": "r²SCAN", "before_relaxation": {"source": "a calculated one from the Alexandria database", "space_group": "C2/m", "cell": {"a": 16.505, "b": 3.354, "c": 8.6, "beta": 102.12}, "sites": [["Sc", "4i", 0.1546, 0, 0.503], ["Sc", "4i", 0.1809, 0, 0.8813], ["Sc", "4i", 0.3663, 0, 0.824], ["Sc", "4i", 0.4727, 0, 0.3105], ["Ni", "4i", 0.2554, 0, 0.2839], ["Ag", "2a", 0, 0, 0]]}}, "values": {"formation_energy_eV_per_atom": -0.172, "energy_above_hull_meV_per_atom": 83, "cohesive_energy_eV_per_atom": 4.21, "band_gap_eV": 0.0, "states_at_fermi_level_per_eV_per_atom": 0.78, "unenhanced_sommerfeld_coefficient_mJ_per_K2_per_mol_of_atoms": 1.83, "density_g_per_cm3": 4.2, "volume_Å3_per_atom": 21.04, "magnetic_order": "antiferromagnetic", "kind_of_order_is_decided_in_this_method": true, "net_moment_μB_per_formula_unit": 0.0, "dimensions_of_bonding": 3, "is_polar": false, "nearest_neighbours_Å": {"Sc–Ni": 2.54, "Sc–Ag": 2.94, "Sc–Sc": 3.1}, "neighbours": {"Sc1": "3 Ni (2 at 2.67 and 1 at 2.80 Å) and 11 Sc at 3.22 to 3.61 Å", "Sc2": "2 Ni at 2.54 Å (82° apart), 10 Sc at 3.17 to 3.32 Å and 1 Ag at 3.26 Å", "Sc3": "2 Ni at 2.61 Å (79° apart), 2 Ag at 2.94 Å and 8 Sc at 3.10 to 3.32 Å [distorted cuboctahedron]", "Sc4": "10 Sc at 3.10 to 3.61 Å, 2 Ag at 3.30 Å and 1 Ni at 3.48 Å", "Ni": "7 Sc at 2.54 to 2.80 Å", "Ag": "10 Sc (4 at 2.94, 2 at 3.26 and 4 at 3.30 Å) and 2 Ag at 3.32 Å [cuboctahedron]"}, "shortest_distances_of_other_pairs_Å": {"Ni–Ni": 3.32}, "lowest_mixture_of_other_formulas": [{"formula": "Sc4NiAg", "space_group": "F-43m", "share_of_atoms": 0.545, "formation_energy_eV_per_atom": -0.297, "structure_is_from": "Alexandria"}, {"formula": "Sc3Ni", "space_group": "Pnma", "share_of_atoms": 0.364, "formation_energy_eV_per_atom": -0.257, "structure_is_by_analogy": true}, {"formula": "Sc", "share_of_atoms": 0.091}], "energy_above_that_mixture_meV_per_atom": 83}, "run_times": {"relaxation_and_ground_state": ["The learned potential PET-OMat, first guess at the structure, which DFT may not use (11 atoms): 8 s on 4 vCPUs (Intel Xeon).", "r²SCAN single point, 2 runs (11 atoms): 14 s (150 k-points, light settings) and 33 s (60 k-points, spin-polarised) on 4 vCPUs (Intel Xeon).", "r²SCAN single point, 31 runs (spin-polarised): from 30 s (22 atoms, 75 k-points, light settings) to 4.0 min (22 atoms, 96 k-points, light settings) on 16 vCPUs (Intel Xeon), summing to 44 min.", "r²SCAN relaxation, 2 runs (spin-polarised): 84 s (11 atoms, 192 k-points, 6 steps) and 2.8 min (22 atoms, 240 k-points, 4 steps) on 16 vCPUs (Intel Xeon).", "r²SCAN single point with band energies (22 atoms, 240 k-points, bands at 157 k-points, spin-polarised): 6.4 min on 16 vCPUs (Intel Xeon).", "Together these used 15 vCPU-hours."]}}